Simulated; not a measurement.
{"formula": "Y3SnSe2", "space_group": "C2/c", "property": "plasma frequency and Fermi velocity", "method": {"name": "r²SCAN+rVV10", "program": "The DFT code and BoltzTraP2 26.3.1", "known_error": "In our tests on 28 metals, its plasma frequencies missed the measured ones by 13% in the median and were mostly too high, most of all in the magnets Fe and FeSn, at 1.7 and 2.6 times the measured."}, "notes": ["BoltzTraP2 interpolated the bands from 205 irreducible k-points. The sums over the Fermi surface are at 300 K, without spin–orbit coupling. The plasma frequency is Drude's, unscreened. All electrons are taken to have one mean free path λ, which isn't calculated. Correlations that make electrons heavier are left out."], "values": {"plasma_frequency_eV": 3.61, "rms_fermi_velocity_1e5_m_per_s": 6.96, "resistivity_times_mean_free_path_1e-16_ohm_m2": 26.8, "lowest_plasma_frequency_eV": 3.3, "highest_plasma_frequency_eV": 3.76, "resistivity_times_mean_free_path_along_best_axis_1e-16_ohm_m2": 24.4, "resistivity_times_mean_free_path_along_worst_axis_1e-16_ohm_m2": 32.4}, "structure": {"cell": {"a": 7.246, "b": 12.54, "c": 7.246, "beta": 109.45}, "sites": [["Y", "4c", 0.25, 0.25, 0], ["Y", "8f", 0.2438, 0.0851, 0.498], ["Sn", "4e", 0, 0.5822, 0.25], ["Se", "4e", 0, 0.2509, 0.25], ["Se", "4e", 0, 0.9167, 0.25]], "relaxed_in": "r²SCAN+rVV10", "starting_structure": "a calculated one from the Alexandria database"}, "ground_state": {"method": "r²SCAN+rVV10", "program": "dft", "energy_above_hull_meV_per_atom": 0, "magnetic_order": "none"}, "notes_on_the_results": {"notes": ["The plasma frequency is 3.76 eV at 6° from [10−1], 3.75 along b and 3.30 at 6° from [101], with a root mean square of 3.61. On their own k-mesh, these sums have 0.27 states per eV and atom at the Fermi level.", "The resistivity times λ is 24.4 × 10⁻¹⁶ Ω m² along b, 25.0 at 8° from [10−1] and 32.4 at 8° from [101], with a harmonic mean of 26.8."]}, "run_times": {"this_property": ["r²SCAN+rVV10 single point with band energies, 3 runs (12 atoms, 160 k-points): from 16 s (bands at 205 k-points) to 28 s (bands at 320 k-points) on 16 vCPUs (AMD EPYC), summing to 61 s.", "BoltzTraP2, band interpolation and Boltzmann transport, 2 runs (12 atoms, 5 bands): 5 s (205 irreducible k-points) and 7 s (77 irreducible k-points) on 4 vCPUs (Intel Xeon).", "Together these used 17 vCPU-minutes."]}}